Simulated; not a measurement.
{"material": "amorphous La₀.₇Zr₀.₃O₁.₆₅ on monolayer WS₂", "family": "amorphous insulators on monolayer channels", "design": {"channel": "WS2", "host": "La", "guest": "Zr", "share": 0.3, "nitrogen": 0}, "what": "one periodic stack of amorphous La₀.₇Zr₀.₃O₁.₆₅ and monolayer WS₂, with two interfaces", "formula": "La28W12Zr12H8O70S24", "method": "A stack is periodic, with one perfect trigonal prismatic sheet of 12 formula units between the two faces of a film of the insulator. The film was melted and quenched alone by the learned potential PET-MAD, with every mass set to 25 u, and four hydrogens on each face, which extra anions balance (two H₂O in an oxide). Restraints kept it within 21 Å, the anions apart, and each hydrogen on an anion near its face. That potential, with D3's dispersion, laid the sheet on the film and set the stack's height. Then r²SCAN+rVV10 relaxed its atoms for up to about eight steps at Γ, and r²SCAN at one other k-point lined up the sheet and the film's middle by the potentials at their atoms. The insulator's edges are medians over 6 cells of the glass alone, which PET-MAD quenched and r²SCAN relaxed. They are from PBE0 with 1/ε∞ of exact exchange, in one snapshot of PET-MAD's zero-point and 300 K vibrations. The sheet is cut from the 2H crystal, as r²SCAN+rVV10 relaxes that. Its edges are the free sheet's in HSE06, each moved as spin–orbit coupling moves r²SCAN's. The code is our DFT code, but for the crystal, the spin–orbit shifts and the glass's ε∞, which are VASP's.", "check_against_measurements": {"summary": "This method failed its check, against 20 barriers for holes by photoemission on MoS₂ and WS₂ of one or more layers. A change of insulator was 1.31 eV off (root mean square), where 0.5 was allowed and predicting no change gives 1.28. The values were 1.0 eV off, and the worst, one each of TiO₂ and ZnO, 2.5 eV. Three changes of channel on silica were 0.95 eV off, against 0.57. Six conduction edges by internal photoemission were from 0.4 eV too low to 1.4 eV too high. These figures are from before hydrogen was tethered to the anions in the melt. The channel's gap, which the barrier for electrons subtracts, is unchecked, as are the density, the permittivity and the bonds.", "properties": {}}, "caveats": ["The barriers rest on the dipoles of the film's faces, which the potential and the assumed amount of hydrogen set, and the standard errors leave that out. The potential feels no long-range field, and nothing keeps a film unpolarised. So a stack's barriers are for the film's middle, between faces whose own can differ by 2 eV. An insulator that is grown on a sheet may meet it quite differently, and its screening of the sheet's gap isn't included.", "A stack has a gap if r²SCAN gives it over 0.3 eV at its one k-point. The others are averaged in, and the mean is unsound if they are the majority.", "By our own rule, a cell is partly crystallised if its cations' strongest Bragg peak is over half a perfect crystal's. Glassy ones have 0.15 to 0.4 of it, and some lie between.", "The hybrid's gaps of these glasses can miss those of real films by about 2 eV either way. Silica's is 9.9 eV against a measured 8.9 (Afanas'ev and Stesmans, 2000).", "The quick quench leaves defects in some films, such as molecules of water, or silicon with under four anions."], "caution": "Some of these results are doubtful; see the notes after them.", "this_stack": {"electron_barrier_ev": 3.193, "hole_barrier_ev": 0.18, "r2scan_gap_at_one_k_point_ev": 1.554}, "mean_of_all_stacks": {"electron_barrier_ev": 3.221, "hole_barrier_ev": 0.154, "percent_with_a_gap": 100.0}, "partly_crystallised": false, "strongest_bragg_peak_of_the_cations": 0.472, "closest_pair_across_without_hydrogen": {"atoms": "S–O", "angstrom": 2.96}, "hydrogens_on_no_anion": 0, "oxygens_with_two_or_more_hydrogens": 0, "quench_ps": 14.7, "structure_from_learned_potential": {"lattice_angstrom": [[10.97, 0.0, 0.0], [-5.485, 9.5, 0.0], [0.0, 0.0, 24.364]], "sites_fractional": [["W", 0.1583, 0.6703, 0.0641], ["S", 0.8257, 0.3364, 0.9991], ["S", 0.8265, 0.3354, 0.1265], ["W", 0.3238, 0.0025, 0.0632], ["S", 0.9915, 0.6694, 0.9999], ["S", 0.992, 0.6695, 0.1284], ["W", 0.1579, 0.1685, 0.0628], ["S", 0.8261, 0.836, 0.9991], ["S", 0.8243, 0.8361, 0.1281], ["W", 0.3261, 0.5051, 0.0613], ["S", 0.9915, 0.1695, 0.9992], ["S", 0.9931, 0.1702, 0.1279], ["W", 0.4919, 0.8364, 0.0621], ["S", 0.1562, 0.5031, 0.9993], ["S", 0.1612, 0.5039, 0.1269], ["W", 0.4921, 0.3374, 0.0634], ["S", 0.1577, 0.002, 0.999], ["S", 0.1596, 0.004, 0.1278], ["W", 0.6589, 0.6705, 0.0633], ["S", 0.3258, 0.3356, 0.9984], ["S", 0.3234, 0.3393, 0.1249], ["W", 0.8256, 0.0028, 0.0635], ["S", 0.4941, 0.6705, 0.9976], ["S", 0.4905, 0.6705, 0.126], ["W", 0.6598, 0.1696, 0.0632], ["S", 0.324, 0.8366, 0.9989], ["S", 0.3268, 0.8376, 0.1272], ["W", 0.8265, 0.5028, 0.0639], ["S", 0.4929, 0.1707, 1.0], ["S", 0.4919, 0.1704, 0.1264], ["W", 0.9922, 0.8366, 0.0639], ["S", 0.6606, 0.5026, 0.0008], ["S", 0.6583, 0.504, 0.1279], ["W", 0.9923, 0.336, 0.0634], ["S", 0.6597, 0.0039, 0.9988], ["S", 0.657, 0.0018, 0.1273], ["O", 0.3092, 0.9458, 0.3093], ["La", 0.1999, 0.8602, 0.606], ["La", 0.6817, 0.4502, 0.4344], ["La", 0.0452, 0.5081, 0.4011], ["O", 0.9373, 0.9024, 0.7886], ["O", 0.5618, 0.0124, 0.515], ["O", 0.6549, 0.7706, 0.8154], ["La", 0.4494, 0.1861, 0.5321], ["O", 0.2669, 0.5124, 0.8809], ["O", 0.2856, 0.7009, 0.3873], ["O", 0.514, 0.2207, 0.3215], ["O", 0.0058, 0.3995, 0.2387], ["O", 0.3104, 0.5518, 0.3051], ["La", 0.7109, 0.6367, 0.5741], ["O", 0.717, 0.1001, 0.2807], ["O", 0.8861, 0.9343, 0.3541], ["O", 0.436, 0.0998, 0.783], ["O", 0.6343, 0.0147, 0.6372], ["O", 0.6346, 0.0225, 0.7908], ["La", 0.2867, 0.2488, 0.6654], ["La", 0.9281, 0.8466, 0.6916], ["O", 0.3555, 0.7811, 0.5661], ["O", 0.2293, 0.9368, 0.5159], ["O", 0.5583, 0.5267, 0.3781], ["O", 0.1821, 0.4666, 0.5636], ["La", 0.3481, 0.8286, 0.4704], ["O", 0.1021, 0.6529, 0.2908], ["O", 0.4668, 0.8156, 0.8838], ["Zr", 0.0352, 0.8069, 0.4646], ["O", 0.7893, 0.4837, 0.615], ["O", 0.9681, 0.8298, 0.5931], ["La", 0.8651, 0.1605, 0.6707], ["Zr", 0.8428, 0.2985, 0.2969], ["Zr", 0.3383, 0.1149, 0.3662], ["La", 0.0247, 0.151, 0.4019], ["O", 0.389, 0.3163, 0.2431], ["Zr", 0.4122, 0.5909, 0.3832], ["Zr", 0.7754, 0.1695, 0.4958], ["O", 0.8963, 0.5021, 0.873], ["O", 0.949, 0.6705, 0.3979], ["O", 0.6952, 0.6351, 0.6782], ["O", 0.5726, 0.5227, 0.8839], ["La", 0.1855, 0.3334, 0.2717], ["Zr", 0.7349, 0.4668, 0.6963], ["O", 0.4161, 0.5241, 0.7925], ["O", 0.8111, 0.3947, 0.3594], ["O", 0.4339, 0.2121, 0.4363], ["O", 0.3829, 0.0946, 0.6233], ["La", 0.5361, 0.689, 0.7188], ["Zr", 0.4696, 0.6388, 0.8637], ["La", 0.0157, 0.8115, 0.3211], ["O", 0.0729, 0.4925, 0.7958], ["La", 0.7278, 0.827, 0.4365], ["O", 0.1109, 0.6134, 0.6343], ["La", 0.7, 0.8622, 0.2824], ["O", 0.4663, 0.6753, 0.4633], ["O", 0.0503, 0.7912, 0.8646], ["O", 0.4631, 0.8507, 0.252], ["O", 0.6347, 0.175, 0.878], ["La", 0.9685, 0.4704, 0.557], ["O", 0.5425, 0.4415, 0.5203], ["O", 0.2971, 0.4679, 0.6787], ["La", 0.5109, 0.0857, 0.6982], ["O", 0.3473, 0.0753, 0.8795], ["O", 0.882, 0.1965, 0.5672], ["La", 0.1503, 0.6757, 0.7322], ["O", 0.8071, 0.7054, 0.2792], ["O", 0.3756, 0.7637, 0.6866], ["O", 0.1676, 0.8981, 0.7059], ["O", 0.5666, 0.7887, 0.3583], ["La", 0.1556, 0.3426, 0.8081], ["O", 0.0057, 0.2954, 0.3365], ["O", 0.9324, 0.1896, 0.7614], ["Zr", 0.3038, 0.7508, 0.3047], ["O", 0.2042, 0.1733, 0.3371], ["O", 0.7553, 0.2871, 0.7079], ["O", 0.2448, 0.2113, 0.7666], ["La", 0.1329, 0.6405, 0.8821], ["O", 0.283, 0.8192, 0.8098], ["La", 0.621, 0.4819, 0.2853], ["O", 0.9654, 0.3331, 0.4665], ["Zr", 0.5736, 0.8814, 0.577], ["O", 0.915, 0.635, 0.7329], ["O", 0.7385, 0.8821, 0.5412], ["O", 0.7002, 0.4416, 0.7875], ["O", 0.0908, 0.653, 0.489], ["La", 0.5029, 0.079, 0.2495], ["La", 0.4716, 0.3219, 0.8064], ["La", 0.0056, 0.0516, 0.5573], ["O", 0.5116, 0.6766, 0.6052], ["O", 0.5163, 0.3274, 0.7032], ["La", 0.3287, 0.4346, 0.5061], ["O", 0.0386, 0.094, 0.6528], ["O", 0.5526, 0.6331, 0.244], ["O", 0.7182, 0.3466, 0.2401], ["Zr", 0.2948, 0.6037, 0.6231], ["O", 0.925, 0.1403, 0.861], ["O", 0.1873, 0.9243, 0.4059], ["O", 0.7155, 0.3144, 0.502], ["La", 0.8284, 0.66, 0.8361], ["La", 0.82, 0.3162, 0.8118], ["La", 0.177, 0.974, 0.8032], ["O", 0.2425, 0.4148, 0.4169], ["O", 0.7856, 0.0573, 0.4343], ["O", 0.7628, 0.9245, 0.7135], ["Zr", 0.4752, 0.9794, 0.8421], ["O", 0.9863, 0.9664, 0.4679], ["Zr", 0.8044, 0.9825, 0.7943], ["O", 0.8129, 0.6753, 0.4848], ["O", 0.2524, 0.2245, 0.5582], ["H", 0.7687, 0.3775, 0.2058], ["H", 0.0463, 0.5007, 0.2469], ["H", 0.4034, 0.3463, 0.2052], ["H", 0.4584, 0.6184, 0.2463], ["H", 0.9148, 0.1217, 0.8998], ["H", 0.6175, 0.2084, 0.912], ["H", 0.5838, 0.4969, 0.9209], ["H", 0.3095, 0.0567, 0.9162]]}, "structure_after_r2scan": {"lattice_angstrom": [[10.97, 0.0, 0.0], [-5.485, 9.5, 0.0], [0.0, 0.0, 24.364]], "sites_fractional": [["W", 0.1602, 0.6853, 0.0635], ["S", 0.8275, 0.3515, 0.9983], ["S", 0.83, 0.3492, 0.1263], ["W", 0.3261, 0.0174, 0.0631], ["S", 0.9922, 0.684, 0.9995], ["S", 0.9946, 0.6843, 0.129], ["W", 0.1602, 0.1841, 0.0627], ["S", 0.827, 0.8503, 0.9992], ["S", 0.8264, 0.8517, 0.1287], ["W", 0.3281, 0.5198, 0.0615], ["S", 0.9936, 0.1838, 0.9986], ["S", 0.9944, 0.1849, 0.1276], ["W", 0.4936, 0.851, 0.0621], ["S", 0.1599, 0.5189, 0.9986], ["S", 0.1624, 0.5189, 0.1268], ["W", 0.4937, 0.352, 0.0641], ["S", 0.1581, 0.0159, 0.999], ["S", 0.1606, 0.0185, 0.1281], ["W", 0.6602, 0.685, 0.0642], ["S", 0.3281, 0.3509, 0.998], ["S", 0.3246, 0.3535, 0.126], ["W", 0.8268, 0.0175, 0.0633], ["S", 0.4964, 0.6851, 0.9977], ["S", 0.492, 0.6853, 0.1271], ["W", 0.6613, 0.1841, 0.0628], ["S", 0.3262, 0.8515, 0.9984], ["S", 0.3279, 0.8515, 0.1274], ["W", 0.8286, 0.5172, 0.0642], ["S", 0.4941, 0.1862, 0.9996], ["S", 0.4938, 0.1842, 0.1273], ["W", 0.9932, 0.8505, 0.0641], ["S", 0.6627, 0.518, 0.0012], ["S", 0.6609, 0.5185, 0.1289], ["W", 0.9949, 0.3514, 0.0626], ["S", 0.6612, 0.0179, 0.9981], ["S", 0.6592, 0.0163, 0.1275], ["O", 0.3182, 0.9461, 0.3126], ["La", 0.1986, 0.853, 0.6056], ["La", 0.6786, 0.4474, 0.4351], ["La", 0.0396, 0.5034, 0.4012], ["O", 0.9372, 0.8969, 0.7896], ["O", 0.5591, 0.0109, 0.5148], ["O", 0.6565, 0.7675, 0.8191], ["La", 0.4518, 0.1812, 0.5336], ["O", 0.2665, 0.4982, 0.885], ["O", 0.2765, 0.6851, 0.3885], ["O", 0.5124, 0.2238, 0.3254], ["O", 0.0173, 0.3985, 0.2355], ["O", 0.3223, 0.5542, 0.3021], ["La", 0.709, 0.6316, 0.5748], ["O", 0.7235, 0.1057, 0.2778], ["O", 0.8727, 0.9227, 0.3534], ["O", 0.4385, 0.0994, 0.7872], ["O", 0.6298, 0.0068, 0.6386], ["O", 0.6301, 0.0112, 0.7918], ["La", 0.2825, 0.241, 0.6643], ["La", 0.9285, 0.8423, 0.6917], ["O", 0.354, 0.7754, 0.565], ["O", 0.2248, 0.9308, 0.5166], ["O", 0.578, 0.5518, 0.3778], ["O", 0.1877, 0.4623, 0.5604], ["La", 0.3444, 0.822, 0.4698], ["O", 0.1133, 0.6548, 0.2908], ["O", 0.4529, 0.802, 0.8867], ["Zr", 0.0326, 0.8011, 0.4652], ["O", 0.7875, 0.4774, 0.6149], ["O", 0.9661, 0.8243, 0.5928], ["La", 0.8603, 0.154, 0.6708], ["Zr", 0.8509, 0.3052, 0.2934], ["Zr", 0.3355, 0.1103, 0.3698], ["La", 0.0123, 0.1425, 0.4014], ["O", 0.4008, 0.322, 0.2433], ["Zr", 0.4115, 0.5896, 0.3835], ["Zr", 0.7752, 0.1617, 0.4955], ["O", 0.8938, 0.4951, 0.8758], ["O", 0.9474, 0.6728, 0.397], ["O", 0.6954, 0.6302, 0.6793], ["O", 0.5718, 0.519, 0.8835], ["La", 0.1949, 0.3312, 0.279], ["Zr", 0.7346, 0.4609, 0.6961], ["O", 0.41, 0.5247, 0.7918], ["O", 0.8118, 0.4019, 0.3532], ["O", 0.4264, 0.2186, 0.4385], ["O", 0.3815, 0.0874, 0.6239], ["La", 0.5351, 0.6883, 0.7164], ["Zr", 0.467, 0.6322, 0.8629], ["La", 0.0226, 0.8143, 0.321], ["O", 0.0723, 0.4886, 0.798], ["La", 0.7241, 0.8168, 0.4364], ["O", 0.11, 0.6024, 0.6334], ["La", 0.6975, 0.8632, 0.2837], ["O", 0.463, 0.6668, 0.4628], ["O", 0.0497, 0.788, 0.8677], ["O", 0.4628, 0.8559, 0.2479], ["O", 0.6335, 0.1625, 0.8819], ["La", 0.9669, 0.4612, 0.5572], ["O", 0.5415, 0.4362, 0.5213], ["O", 0.3011, 0.4641, 0.6766], ["La", 0.5028, 0.0737, 0.6998], ["O", 0.3435, 0.0503, 0.8858], ["O", 0.8796, 0.1942, 0.568], ["La", 0.1499, 0.6686, 0.731], ["O", 0.8214, 0.7109, 0.2735], ["O", 0.3726, 0.7594, 0.6851], ["O", 0.1711, 0.896, 0.7075], ["O", 0.5454, 0.7938, 0.354], ["La", 0.151, 0.3337, 0.8095], ["O", 0.0045, 0.2983, 0.337], ["O", 0.9304, 0.1858, 0.7625], ["Zr", 0.3156, 0.7537, 0.3058], ["O", 0.1901, 0.1471, 0.3358], ["O", 0.751, 0.2792, 0.7087], ["O", 0.2409, 0.2048, 0.7676], ["La", 0.1336, 0.6348, 0.8794], ["O", 0.2817, 0.812, 0.8089], ["La", 0.6365, 0.4912, 0.2877], ["O", 0.971, 0.3152, 0.4643], ["Zr", 0.5717, 0.8786, 0.5765], ["O", 0.916, 0.6288, 0.7326], ["O", 0.7375, 0.8825, 0.54], ["O", 0.7025, 0.438, 0.7874], ["O", 0.0833, 0.6436, 0.489], ["La", 0.505, 0.0865, 0.2532], ["La", 0.4719, 0.3237, 0.8018], ["La", 0.005, 0.0453, 0.557], ["O", 0.515, 0.6776, 0.6064], ["O", 0.5146, 0.3226, 0.7038], ["La", 0.3241, 0.4167, 0.5021], ["O", 0.0356, 0.0874, 0.6523], ["O", 0.5603, 0.6328, 0.2392], ["O", 0.7185, 0.3498, 0.2379], ["Zr", 0.2949, 0.5964, 0.6207], ["O", 0.9161, 0.1331, 0.8621], ["O", 0.1943, 0.9176, 0.4082], ["O", 0.7228, 0.3123, 0.4989], ["La", 0.8282, 0.6555, 0.8348], ["La", 0.8156, 0.3076, 0.8126], ["La", 0.1787, 0.9688, 0.804], ["O", 0.2493, 0.4016, 0.4089], ["O", 0.7754, 0.0464, 0.4332], ["O", 0.7628, 0.9193, 0.7147], ["Zr", 0.4736, 0.9709, 0.8436], ["O", 0.9842, 0.961, 0.4663], ["Zr", 0.8044, 0.9763, 0.7947], ["O", 0.8103, 0.6695, 0.4851], ["O", 0.2525, 0.2176, 0.5595], ["H", 0.7708, 0.388, 0.2044], ["H", 0.0635, 0.4997, 0.2455], ["H", 0.423, 0.3801, 0.2108], ["H", 0.4646, 0.6118, 0.2465], ["H", 0.9002, 0.1113, 0.9007], ["H", 0.6011, 0.2003, 0.9102], ["H", 0.5779, 0.4821, 0.9186], ["H", 0.2845, 0.0043, 0.917]]}, "definitions": "The barrier for holes is the channel's valence edge less the insulator's, and that for electrons is the insulator's conduction edge less the channel's. By our own rule, the glass's valence edge passes over one filled level for every 20 anions, which in oxides usually puts it 0.2 to 0.7 eV under the highest, and with nitrogen can put it further. Its conduction edge passes over up to as many empty levels that are spread over fewer than ten atoms.", "notes_on_the_results": {"caveats": ["Half or more of this design's stacks partly crystallised, so its mean barriers aren't those of a wholly amorphous insulator."]}, "run_times": ["r²SCAN and HSE06 on the channel in our DFT code, 2 runs (3 to 12 atoms): 22 to 28 s each on 16 vCPUs (AMD EPYC, Intel Xeon).", "melt, quench and vibrations of the glass with PET-MAD, 6 runs (98 atoms): 1,840 to 1,894 s each on 4 vCPUs (AMD EPYC).", "r²SCAN relaxation of the glass in our DFT code, 6 runs (98 atoms): 285 to 915 s each on 16 vCPUs (AMD EPYC, Intel Xeon).", "levels of the glass in our DFT code, once with HSE06 and twice with dielectric-dependent PBE0, 6 runs (98 atoms): 290 to 583 s each on 16 vCPUs (AMD EPYC).", "melt and quench of the film with PET-MAD, 16 runs (118 atoms): 759 to 1,712 s each on 4 vCPUs (AMD EPYC, Intel Xeon).", "relaxation of the sheet on the film with PET-MAD and D3, 16 runs (154 atoms): 319 to 630 s each on 4 vCPUs (AMD EPYC, Intel Xeon).", "r²SCAN+rVV10 relaxation of the stack in our DFT code, 16 runs (154 atoms): 95 to 404 s each on 16 vCPUs (AMD EPYC, Intel Xeon)."]}